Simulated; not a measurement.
{"formula": "Sr3CaO4", "space_group": "Cmmm", "property": "effective masses", "method": {"name": "r²SCAN without spin–orbit coupling or phonons, as the bare bands' conductivity masses, averaged over each edge's carriers at 300 K", "program": "The DFT code and BoltzTraP2 26.3.1", "known_error": "In our tests against HSE06 with spin–orbit coupling, r²SCAN's mean masses were 8% off for the electrons of 12 semiconductors and 13% off for the holes of nine, which were mostly too light."}, "notes": ["A carrier's mass is the harmonic mean over directions.", "The distance to the next band is the least at one k-point, among the states within 0.1 eV of the edge.", "Coordinates of k are in the reciprocal axes of the conventional cell.", "The remaining notes are on the crystal's structure and ground state.", "The gap in r²SCAN is typically 20 to 30% too narrow, by our tests."], "caution": "The crystal's structure or ground state is in some doubt; see the notes after the results.", "values": {"electron_mass_mₑ": 0.57, "electron_masses_by_direction_mₑ": {"along b": 0.5, "along c": 0.6, "along a": 0.61}, "electron_density_of_states_mass_mₑ": 0.76, "effective_density_of_conduction_states_at_300_K_per_cm3": 1.7e+19, "conduction_bottom_at": "zone-boundary point k = (0, 1, 0.5)", "distance_to_the_next_conduction_band_eV": 0.05, "hole_mass_mₑ": 1.4, "hole_masses_by_direction_mₑ": {"along a": 1.1, "along c": 1.2, "along b": 2.2}, "hole_density_of_states_mass_mₑ": 3.8, "effective_density_of_valence_states_at_300_K_per_cm3": 1.9e+20, "valence_top_at": "Γ", "distance_to_the_next_valence_band_eV": 0.0}, "structure": {"cell": {"a": 7.18, "b": 10.144, "c": 3.587}, "sites": [["Sr", "2a", 0, 0, 0], ["Sr", "4f", 0.25, 0.25, 0.5], ["Ca", "2b", 0.5, 0, 0], ["O", "4h", 0.2591, 0, 0.5], ["O", "4i", 0, 0.2551, 0]], "relaxed_in": "r²SCAN", "starting_structure": "a calculated one from the Alexandria database"}, "ground_state": {"method": "r²SCAN", "program": "dft", "energy_above_hull_meV_per_atom": 27, "magnetic_order": "none"}, "notes_on_the_results": {"notes": ["Two bands meet at the valence top.", "The remaining notes are on the crystal's structure and ground state.", "Learned potentials relaxed some other structures of this formula and put them higher, and DFT didn't calculate them, so one may still be lower."]}, "run_times": {"this_property": ["r²SCAN single point with band energies, 3 runs (8 atoms, 80 k-points): from 2 s (bands at 1 k-point) to 11 s (bands at 195 k-points) on 4 vCPUs (AMD EPYC), summing to 18 s.", "r²SCAN single point with band energies, 4 runs (8 atoms, 80 k-points): from 5 s (bands at 279 k-points) to 8 s (bands at 320 k-points) on 16 vCPUs, summing to 27 s.", "BoltzTraP2, band interpolation and Boltzmann transport (8 atoms, 7 bands, 777 irreducible k-points): 35 s on 4 vCPUs (Intel Xeon).", "Together these used 11 vCPU-minutes."]}}